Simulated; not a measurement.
{"formula": "FeNi5Zn4", "space_group": "P4/mmm", "property": "optical response and colour of a metal", "method": {"name": "r²SCAN", "program": "dft", "known_error": "In our tests on 21 metals, its reflectance near 633 nm missed the measured one by 4 percentage points in the median, but by 19 to 28 in copper, TiN and AuAl₂, and in an earlier test by 38 in VN."}, "notes": ["The spectrum is that of independent particles, without local fields or spin–orbit coupling. The free electrons' damping isn't calculated, but taken as 0.1 eV. The transitions between bands are smeared by 0.1 eV, and their lifetimes, which would smooth peaks and dips, are left out.", "A reflectance is a flat surface's at normal incidence, and the colour is that of its mirror reflection in daylight. They and ε are means over polarisations. The film is free-standing and has that mean ε, and the sunlight is AM1.5G. The sphere is far smaller than the wavelength, and a value for a range is a mean over photon energy.", "These are the figures of the magnetic order that is given, and can change much with that order. The plasma energy and colour can be far off if the moments are false.", "The lowest plasmon is taken as the first energy at which ε₁ rises through zero with an ε₂ under 2, or under 5 if that zero is sharp. The strongest peak of energy loss can lie far higher. Over 8 eV ε₁ often grazes zero, so the plasmon can be many eV wide, and another zero could have counted. Its energy hasn't been tested against measurement.", "The remaining notes are on the crystal's structure and ground state.", "r²SCAN puts the magnetic metals Cr, Fe and Co too low in energy beside many of their compounds, so one that has been made can seem unstable, most of all where that element is among its competing phases.", "r²SCAN can give a metal moments that are too large, or that the real one lacks, and can choose the wrong order."], "caution": "The crystal's structure or ground state is in some doubt; see the notes after the results.", "values": {"unscreened_plasma_energy_of_free_electrons_eV": 5.52, "least_unscreened_plasma_energy_over_polarisations_eV": 5.18, "polarisation_of_plasmon_and_onset": "along c", "lowest_plasmon_eV": 12.77, "interband_onset_eV": null, "reflectance_percent": {"450 nm": 50, "550 nm": 57, "633 nm": 62, "650 nm": 63}, "permittivity_at_633_nm": {"ε1": -7.9, "ε2": 16}, "interband_ε2": {"0.5 eV": 65, "0.75 eV": 45, "1 eV": 28, "1.25 eV": 24, "1.5 eV": 23, "2 eV": 15, "3 eV": 9.6, "5 eV": 7.4}, "plasmonic_quality_−ε1/ε2_at_633_nm": 0.48, "colour_CIELAB": {"L*": 80, "a*": 1, "b*": 7, "C*": 7}, "sunlight_absorbed_by_an_opaque_piece_percent": 36, "daylight_through_a_10_nm_film_percent": 29, "width_of_hyperbolic_range_eV": 0.0, "absorption_of_a_small_sphere_in_water_um2_per_um3": {"400 to 700 nm": 21, "700 to 1350 nm": 4.7}, "mean_interband_ε2_from_800_to_2500_nm": 35}, "structure": {"cell": {"a": 2.68, "c": 16.084}, "sites": [["Fe", "1a", 0, 0, 0], ["Ni", "1d", 0.5, 0.5, 0.5], ["Ni", "2h", 0.5, 0.5, 0.0971], ["Ni", "2h", 0.5, 0.5, 0.3001], ["Zn", "2g", 0, 0, 0.2003], ["Zn", "2g", 0, 0, 0.4002]], "relaxed_in": "r²SCAN", "starting_structure": "a calculated one from the Alexandria database"}, "ground_state": {"method": "r²SCAN", "program": "dft", "energy_above_hull_meV_per_atom": 14, "magnetic_order": "ferromagnetic", "kind_of_order_is_decided_in_this_method": false}, "notes_on_the_results": {"notes": ["The free electrons' plasma energy is 5.52 eV (5.2 across c and 6.1 along c). The plasmon is given for light polarised along c, where the crystal conducts best. That polarisation's ε₁ first rises through zero at 3.29 eV, but with an ε₂ of 9.6 that is too damped to count as a plasmon. The lowest zero that is sharp, or has little loss, is the plasmon at 12.77 eV.", "Up to 8 eV, the mean ε₂ of the transitions between bands has a local peak of 12 at 4.1 eV. For light polarised along c, the ε₂ of the transitions between bands is already over 1 at 0.3 eV, the lowest energy that is looked at, so no onset is given. A clear window, in which it stays under 1 just above the plasmon, is looked for only where the plasmon lies under 5 eV.", "At 633 nm, depending on the polarisation, it reflects 61% across c and 65% along c, a contrast of 4 points.", "The absorption of a small sphere of it in water has no strong, clear peak between 0.5 and 5 eV, but rises to 71 μm² per μm³ by 5 eV. The sphere's plasmon needs ε₁ near −3.5 and a small ε₂.", "From 3.44 eV to 4.15 eV, ε₁ is negative for one polarisation and positive for another, and that is the widest of several such stretches. But to count as hyperbolic it has to be larger in size than ε₂ in both, and no such range is 0.05 eV wide. Within that stretch it comes nearest at 3.82 eV, where ε is 4.1 + 8.7i across c and −4.1 + 8.7i along c.", "The remaining notes are on the crystal's structure and ground state.", "The magnetic order is undecided, since the lowest states are too close to rank with confidence."]}, "run_times": {"this_property": ["r²SCAN single point with independent-particle optics (10 atoms, 784 k-points, 150 bands, k·p interpolation between the k-points, spin-polarised): 6.8 min on 4 vCPUs (AMD EPYC)."]}}